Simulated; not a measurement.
{"formula": "Bi2PdO5", "space_group": "Pnma", "property": "band gap", "method": {"name": "HSE06, without phonons or spin–orbit coupling, but for the values that name the coupling", "program": "dft", "known_error": "We have no test on such crystals, and in our tests on nine compounds of Pd, Pt or Ir without moments, none an oxide, fluoride or chloride, HSE06 missed the measured gap by 0.3 eV on average, either way."}, "notes": ["HSE06's band edges were sought on its k-mesh, at points where the ground state's bands lie at or near their edges, and where its own levels pointed to a narrower gap. So a place that symmetry doesn't fix is usually taken from those bands, and is only rough.", "The change that spin–orbit coupling makes to the gap is from HSE06 made self-consistent with it.", "Coordinates of k are in the reciprocal axes of the conventional cell."], "caution": "The crystal's structure or ground state is in some doubt; see the notes after the results.", "values": {"band_gap_eV": 1.0, "gap_type": "indirect", "valence_top_at": "near k = (0, 0.43, 0.25)", "conduction_bottom_at": "Γ", "least_direct_gap_eV": 1.38, "least_direct_gap_at": "Γ", "band_gap_with_spin_orbit_eV": 1.0, "least_direct_gap_with_spin_orbit_eV": 1.38}, "structure": {"cell": {"a": 8.382, "b": 3.838, "c": 14.818}, "sites": [["Bi", "4c", 0.1523, 0.25, 0.0669], ["Bi", "4c", 0.199, 0.25, 0.7543], ["Pd", "4c", 0.0684, 0.25, 0.4278], ["O", "4c", 0.1925, 0.25, 0.3155], ["O", "4c", 0.2669, 0.25, 0.4955], ["O", "4c", 0.3631, 0.25, 0.1476], ["O", "4c", 0.3957, 0.25, 0.6651], ["O", "4c", 0.4275, 0.25, 0.9574]], "relaxed_in": "r²SCAN", "starting_structure": "a calculated one from the Alexandria database"}, "ground_state": {"method": "r²SCAN", "program": "dft", "energy_above_hull_meV_per_atom": 106, "band_gap_eV": 0.22, "band_gap_with_spin_orbit_eV": 0.22, "magnetic_order": "none"}, "notes_on_the_results": {"notes": ["The coupling changes the ground state's gap by at most a third, and on average narrows its direct gaps by under a third of the least one, so the bands are taken not to be inverted by it.", "The remaining notes are on the crystal's structure and ground state.", "The crystal's relaxation moved far from the starting structure.", "The ground state's band edges weren't searched for again with spin–orbit coupling, so its gap with that may be too wide."]}, "run_times": {"this_property": ["HSE06 single point with band energies (32 atoms, 32 k-points, bands at 7 k-points): 79 s on 32 vCPUs (Intel Xeon).", "HSE06 single point with band energies, 2 runs (32 atoms, bands at 9 k-points): 25 s (10 k-points) and 39 s (20 k-points) on 16 vCPUs (AMD EPYC).", "HSE06+SOC single point with band energies (32 atoms, 20 k-points, bands at 2 k-points): 10 min on 32 vCPUs (Intel Xeon).", "Together these used 6.4 vCPU-hours."]}}